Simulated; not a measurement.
{"property": "core-level binding energies and their shifts (XPS)", "surface": "GaN(0001), with OH on three in four of the top Ga atoms and H₂O on the rest", "species": "What this step leaves on the surface.", "step": "First ligand exchange, on GaN(0001), with OH on three in four of the top Ga atoms and H₂O on the rest: MoO₂Cl₂ binds at O–H and loses Cl as HCl", "equation": "O–H* + MoO₂Cl₂ → O–MoO₂Cl* + HCl", "notation": "A star marks what is bound to the surface.", "molecules": ["MoO₂Cl₂, dichlorodioxomolybdenum", "HCl, hydrogen chloride"], "structure_from": "r²SCAN+rVV10 in our DFT code relaxed it, after a search with a learned potential. In that functional the step's energy is -0.89 eV, where a negative one is downhill. That doesn't show that the step occurs, and the product may have lower forms.", "series": ["Core levels after a step on several surfaces: MoO₂Cl₂ binds at X–H and loses Cl as HCl, changing the surface"], "slab": "The slab was cut from the bulk crystal, with 4 bilayers, and H on three in four of the back's N atoms, which fills its bands. The lowest 2 bilayers and those H are held. The top's arrangement is the lowest in DFT of several that annealing with the learned potential PET-MAD-S proposed. Here its cell has 48 N, 48 Ga, 14 O, 23 H, Mo and Cl in all, on 1.05 nm², which makes 0.95 of the added species per nm². The slab is undoped, so the field of the crystal's spontaneous polarisation isn't screened by carriers. The clean face is metastable, as a rearranged form of a slab of 132 atoms lies about 0.3 eV lower in r²SCAN+rVV10.", "definition": "A binding energy is the energy that takes one electron out of that atom's core shell, with the other electrons relaxed and the nuclei held, as in the main line of an X-ray photoelectron spectrum (XPS). It counts from the clean face's vacuum level, with the substrate's own lines held where they are on the clean face, as spectra are aligned in practice. A measured spectrum counts from the sample's Fermi level, and so lies several eV lower, so it's the distances between the lines here, the substrate's included, that compare with one. A shift is this line less the other, so that a positive one is a higher binding energy. Its initial-state part is the change in the depth of the shell's Kohn–Sham level without a hole, and its final-state part is the rest, which is negative where the hole is better screened. Satellites, multiplets and vibrations are left out.", "method": "Plane-wave PAW DFT in VASP 6.6.1, in r²SCAN, HSE06 and PBEsol, all on that one structure, with a cutoff of 450 eV, real-space projectors, Gaussian smearing of 0.05 eV, a shifted 2×2 mesh, and the Coulomb kernel cut off across the vacuum. The PAW files are N_GW, Ga_d, O, H, Mo_sv and Cl_GW. Each energy is the difference of two self-consistent total energies, with and without the hole (ΔSCF). The hole is spherical and has no spin, and the rest of the core is frozen. The runs have no spin. The electron leaves the slab. Our own classical correction turns the thin slab, with a hole in every cell, into a thick solid with one hole. It treats the hole as a charge in a layered dielectric (after Komsa and Pasquarello, Phys. Rev. Lett. 110, 095505, 2013), whose permittivity is the slab's own answer to a field in r²SCAN. With a hole the bands' fillings are held, with few or no empty bands, so VASP's warnings of too few bands and of their order are expected. The energy is minimised until a step gains under 3 meV, or for at most 16 steps (twice, if those still gain over 30), in PBEsol from the ground state's orbitals, and then in each other functional from the last one's. That aims at the state which grows out of the ground state, though where the hole pulls an empty level down, electrons can drift into it. HSE06 took one point of that mesh, plus r²SCAN's change from there to the whole mesh. Charges are Bader's, from critic2, and count the hole's own. They're only a rough guide to a shift, since a hole makes its atom's basin swell, and the border between two atoms of one element moves easily. So a species' gain of Bader electrons overstates what the hole draws from the slab, most of all where its atom is bonded to the surface. A bond here is a distance within about 0.4 Å of the sum of two covalent radii.", "scale": "", "known_errors": "Our lab check was on OH, water and small molecules on oxides, half of them on TiO₂. r²SCAN missed 14 measured shifts between two lines of one element in one sample by 0.30 eV on average, or 11% of their mean size (HSE06 by 0.31 eV and PBEsol by 0.29 eV), and by 1.1 at most, and had the right sign in 14 of the 14 of 0.2 eV or more. It missed 4 distances between lines of unlike elements by 0.34 eV on average, or 0.16% (HSE06 by 0.26 eV and PBEsol by 0.53 eV), and by 0.5 at most. That met our own marks. It had no case like this one, with such a species on this sort of substrate, so these values' errors may be larger. A transition metal's own line in a compound is less sure: r²SCAN missed 6 measured shifts of Ti, Cr, Fe and Co between gases by 0.45 eV on average, or 18% (HSE06 by 0.30 eV). The scale of Mo and Ga is set in a metallic crystal, and carries over to other materials less well. On such scales r²SCAN's binding energies of gases were off from measurements by -0.1 to +0.1 eV for Sn, -1.2 to -0.3 eV for Ti, -1.1 to -0.3 eV for Cr, +0.3 to +0.4 eV for Fe and +0.2 to +0.9 eV for Co (at most 0.3%), and no other element was tested. A distance between such a line and another element's has that error too, and shifts between like compounds should be surer. On the molecules by which we chose the PAW files, r²SCAN's shifts differed on average from those of all-electron PySCF, whose whole core relaxes, by 0.17 eV for Mo (3%; 4 molecules; 0.04 eV in the final-state part alone), 0.09 eV for Cl (3%; 7 molecules; 0.03 eV in the final-state part alone), 0.03 eV for O (2%; 8 molecules; 0.05 eV in the final-state part alone), 0.04 eV for Ga (2%; 4 molecules; 0.29 eV in the final-state part alone) and 0.04 eV for N (1%; 8 molecules; 0.02 eV in the final-state part alone). In tests on a few insulators and semiconductors, a line moved by 0.03 eV on average and 0.16 at most with the holes twice as far apart, at the same coverage (21 holes, in PBEsol); by 0.03 eV on average and 0.10 at most with a thicker slab (9 holes, in PBEsol); by 0.01 eV on average and 0.08 at most with a finer k-mesh (15 holes, in PBEsol); by 0.03 eV on average and 0.13 at most with a cutoff of 600 eV and exact projectors (9 holes, in r²SCAN). Between our thin slabs of one compound, the distance of the substrate's own lines from each other varies by up to about 0.4 eV (0.7 in SrTiO₃). No shift of a surface species from a free molecule was checked against measurements, and such a one also has the error of the face's vacuum level. The lines are for this coverage, and include the field of the species in the other cells. In three PBEsol tests outside metals, a quarter of the coverage moved a line by 0.14 to 0.37 eV, or 14 to 27% of the species' change to the vacuum level. A line also depends on its structure: bonds 0.02 Å shorter moved one molecule's Hf 4f by 0.22 eV.", "doubts_on_the_structure": ["Each line's atom is described by its bonds in the structure that was used."], "substrate": {"about": "Its own lines are of a hole on one atom near the clean slab's middle, which is only 6 Å under its outermost atoms, moved by their initial-state shifts to the mean of that element's atoms there.", "doubt": "This polar slab has a field of its own, which tilted the inner levels by about 0.12 eV a bilayer in a PBEsol test of one ending. That lowers the top's lines against the substrate's own by roughly 0.2 eV, which isn't taken out, and can be most of a shift.", "binding_energy_eV": {"Ga 2p3/2": {"r²SCAN": 1122.23, "HSE06": 1122.35, "PBEsol": 1122.02}, "N 1s": {"r²SCAN": 402.21, "HSE06": 402.36, "PBEsol": 402.37}}, "standard_deviation_of_those_atoms'_levels_in_r²SCAN_eV": {"Ga": 0.08, "N": 0.02}, "electronic_permittivity_in_the_slab's_middle_in_r²SCAN": 5.4, "change_of_the_vacuum_level_from_the_clean_face's_in_r²SCAN_eV": 1.26}, "lines": [{"line": "Mo 3d5/2", "atom": "Mo1", "which_is": "Mo in ClMoO2, bonded to 2 O and Cl, and to 3 O of the surface", "atoms_like_it_with_itself": 1, "bond_lengths_ang": {"O": [1.69, 1.72], "Cl": [2.41], "surface O": [1.84, 2.34, 2.45]}, "height_over_the_clean_face's_outermost_heavy_atom_ang": 1.3, "doubt": "Its energy was slow to settle, probably as electrons drifted into a level that the hole pulls down. So every functional's value may include some or all of that transfer, and a measured line may be split, or lie higher. The functionals differ by over 1 eV, which is far more than usual.", "binding_energy_eV": {"r²SCAN": 236.81, "HSE06": 237.57, "PBEsol": 236.29}, "shifts": [{"from": "free MoO2Cl2's Mo bonded to 2 O and 2 Cl", "eV": {"r²SCAN": -2.81, "HSE06": -2.71, "PBEsol": -2.85}, "initial-state_part_in_r²SCAN_eV": -1.35, "final-state_part_in_r²SCAN_eV": -1.46}], "in_r²SCAN": {"bader_charge_without_and_with_the_hole_e": [2.65, 2.38], "species'_gain_of_bader_electrons_with_the_hole": 0.49, "correction_for_the_hole's_images_already_included_eV": 3.5}}, {"line": "Cl 2p3/2", "atom": "Cl2", "which_is": "Cl in ClMoO2, bonded to Mo", "atoms_like_it_with_itself": 1, "bond_lengths_ang": {"Mo": [2.41]}, "hydrogen_bonds": ["accepted from O, 2.38 Å from the H"], "height_over_the_clean_face's_outermost_heavy_atom_ang": 2.3, "binding_energy_eV": {"r²SCAN": 203.02, "HSE06": 203.08, "PBEsol": 203.08}, "shifts": [{"from": "free MoO2Cl2's Cl bonded to Mo", "eV": {"r²SCAN": -3.52, "HSE06": -3.51, "PBEsol": -3.49}, "initial-state_part_in_r²SCAN_eV": -2.32, "final-state_part_in_r²SCAN_eV": -1.2}], "in_r²SCAN": {"bader_charge_without_and_with_the_hole_e": [-0.6, 0.08], "species'_gain_of_bader_electrons_with_the_hole": 0.24, "correction_for_the_hole's_images_already_included_eV": 3.61}}, {"line": "O 1s", "atom": "O3", "which_is": "O in ClMoO2, bonded to Mo", "atoms_like_it_with_itself": 2, "bond_lengths_ang": {"Mo": [1.72]}, "hydrogen_bonds": ["accepted from O, 1.70 Å from the H"], "height_over_the_clean_face's_outermost_heavy_atom_ang": 2.0, "binding_energy_eV": {"r²SCAN": 534.97, "HSE06": 535.01, "PBEsol": 535.04}, "shifts": [{"from": "free MoO2Cl2's O bonded to Mo", "eV": {"r²SCAN": -3.42, "HSE06": -3.43, "PBEsol": -3.42}, "initial-state_part_in_r²SCAN_eV": -2.02, "final-state_part_in_r²SCAN_eV": -1.4}], "in_r²SCAN": {"bader_charge_without_and_with_the_hole_e": [-0.87, -0.57], "species'_gain_of_bader_electrons_with_the_hole": 0.35, "correction_for_the_hole's_images_already_included_eV": 3.5}}, {"line": "O 1s", "atom": "O4", "which_is": "surface O bonded to H and Ga, and to Mo of the species", "atoms_like_it_with_itself": 2, "bond_lengths_ang": {"H": [0.97], "Ga": [1.84], "species Mo": [2.34]}, "height_over_the_clean_face's_outermost_heavy_atom_ang": -0.1, "binding_energy_eV": {"r²SCAN": 536.41, "HSE06": 536.44, "PBEsol": 536.36}, "in_r²SCAN": {"bader_charge_without_and_with_the_hole_e": [-1.31, -0.81], "range_of_the_like_atoms'_initial-state_shifts_from_this_one_eV": [0.0, 0.06], "correction_for_the_hole's_images_already_included_eV": 3.25}}, {"line": "O 1s", "atom": "O5", "which_is": "surface O bonded to Ga, and to Mo of the species", "atoms_like_it_with_itself": 1, "bond_lengths_ang": {"Ga": [1.81], "species Mo": [1.84]}, "height_over_the_clean_face's_outermost_heavy_atom_ang": -0.1, "binding_energy_eV": {"r²SCAN": 535.07, "HSE06": 535.03, "PBEsol": 535.15}, "in_r²SCAN": {"bader_charge_without_and_with_the_hole_e": [-1.15, -0.72], "correction_for_the_hole's_images_already_included_eV": 3.33}}], "agreement_of_the_functionals": {"shifts_whose_sign_they_agree_on": 3, "shifts_whose_sign_they_disagree_on": 0, "their_mean_span": "0.06 eV, or 2% of the shifts' mean size"}, "clean_face's_top_atoms'_binding_energies_in_r²SCAN_eV": ["O bonded to 2 H and Ga, 0.0 Å deep: 538.25", "O bonded to H and Ga, 0.0 Å deep: 536.27"], "structure": {"about": "In Å, with z along the outward normal. The atoms with lines are numbered, and the rest of the species and the slab's nearest atoms follow.", "cell_ang": [[11.006, 0.0, 0.0], [-5.503, 9.531, 0.0], [0.0, 0.0, 24.0]], "atoms": ["Mo1 0.00 0.00 0.00", "Cl2 1.04 -1.93 1.02", "O3 -1.58 -0.15 0.66", "O4 -0.61 -1.78 -1.40", "O5 -0.40 1.04 -1.47", "O 0.81 1.12 0.97", "H -0.60 -2.59 -0.87", "H -2.73 -0.28 -0.59", "Ga -0.48 1.14 -3.27", "Ga -0.51 -2.03 -3.21", "H 1.93 -3.23 -0.77", "H 2.07 2.29 -0.77", "O 2.05 -0.27 -1.31", "H 2.43 -1.05 -0.88", "H -0.11 3.56 -0.97", "O -3.43 -0.29 -1.31", "N -1.43 -0.45 -3.86", "N 1.36 1.16 -3.85", "H -2.20 3.53 -1.18", "N -1.41 2.72 -3.87", "N 1.32 -2.02 -3.84", "N -1.43 -3.64 -3.78", "O -0.78 4.14 -1.36", "H -4.26 0.24 -1.08", "O 2.65 -3.32 -1.41", "O 2.19 3.06 -1.34", "O -3.10 3.05 -1.36", "O -5.56 4.39 -1.35", "Ga 2.21 -0.43 -3.16", "Ga -3.23 -0.42 -3.21"]}, "run_times": ["the ground state of a slab in VASP, in PBEsol and then r²SCAN, with its answer to a field (135 atoms): 1,048 s on 16 vCPUs (AMD EPYC).", "the ground state of a slab in VASP, in PBEsol and then r²SCAN and then HSE06 (135 atoms): 2,498 s on 16 vCPUs (Intel Xeon).", "a core hole of a slab in VASP, in PBEsol and then r²SCAN, 5 runs (135 atoms): 563 to 883 s each on 16 vCPUs (AMD EPYC, Intel Xeon).", "a core hole of a slab in VASP, in PBEsol and then r²SCAN and then HSE06, 5 runs (135 atoms): 2,373 to 3,750 s each on 16 vCPUs (AMD EPYC, Intel Xeon)."]}